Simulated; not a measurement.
{"formula": "La6Zn3Al", "space_group": "P2_1/m", "property": "orbital make-up of the electronic states", "method": {"name": "r²SCAN, with Löwdin's projections of the states", "program": "our DFT code", "known_error": "In our tests on 61 crystals, our DFT code and VASP agreed within 0.05 eV on a centre and 1 point on a share nine times in ten, but another choice of orbitals often changes a share by 10 to 60% of itself, and typically moves a centre by 0.1 eV, or by 0.3 for an early metal's d and 0.7 for a metal's p."}, "notes": ["Our DFT code projects the states on free atoms' orbitals, made orthogonal by Löwdin's method, and our own script averages over energy, so counts and shares are approximate.", "A shell's centre is the mean energy of the middle 80% of its filled states, over all its element's atoms, and its marks are the means around their 10% and 90% points. Its count includes its share of the bonds, so a formally empty shell has one too.", "In our tests against measurement (in arXiv:1505.05245 and arXiv:2007.11150), r²SCAN put the d states of Zn and Cd 1.6 to 3.2 eV too high.", "Energies are from the Fermi level, and states are counted down to −12 eV, or −17 for La 5d, Zn 3d and Al 3p. A shell may have gaps between its marks, so its centre is a mean and needn't be a level. Weight in a distant band can pull a mark far out, and the centre too.", "Densities of states are of both spins, and are converged to about 5%, except beside narrow peaks and in dips. Those at the Fermi level are averaged over about 0.1 eV, so beside a steep edge they take in its tail.", "The rest of the states lies in shells that aren't named, such as most elements' outer s, or in no orbital, as between the atoms. Most metals' empty p shells aren't projected on, so their neighbours' counts and shares take in part of that weight.", "The d shell of La is wide enough to take in part of the neighbours' states, so its weight in the filled states and at the Fermi level can be too high.", "The f shell of La is empty in the free atom, so its count is mixed in from other states, and its weight in the filled states and at the Fermi level depends much on the projection."], "structure": {"cell": {"a": 9.536, "b": 5.256, "c": 11.76, "beta": 105.5}, "sites": [["La", "2e", 0.0128, 0.25, 0.4079], ["La", "2e", 0.2311, 0.25, 0.993], ["La", "2e", 0.3851, 0.25, 0.3479], ["La", "2e", 0.3934, 0.25, 0.6141], ["La", "2e", 0.653, 0.25, 0.1698], ["La", "2e", 0.8553, 0.25, 0.8197], ["Zn", "2e", 0.1248, 0.25, 0.7187], ["Zn", "2e", 0.7318, 0.25, 0.5329], ["Zn", "2e", 0.9671, 0.25, 0.1267], ["Al", "2e", 0.5506, 0.25, 0.8863]], "relaxed_in": "r²SCAN", "starting_structure": "a calculated one from the Alexandria database"}, "values": {"filled_shells": {"La 5d": {"electrons_per_atom": 2.5, "centre_eV": -1.34, "lower_mark_eV": -4.2, "upper_mark_eV": -0.2}, "La 4f": {"electrons_per_atom": 0.1, "centre_eV": -0.79, "lower_mark_eV": -3.1, "upper_mark_eV": -0.1}, "Zn 3d": {"electrons_per_atom": 9.9, "centre_eV": -7.06, "lower_mark_eV": -7.2, "upper_mark_eV": -6.8}, "Al 3p": {"electrons_per_atom": 2.0, "centre_eV": -1.28, "lower_mark_eV": -2.3, "upper_mark_eV": -0.4}}, "states_at_the_fermi_level_per_eV_per_atom": 0.84, "mean_states_per_eV_per_atom_in_ranges_from_the_fermi_level": {"−1.5 to 0 eV": 0.96, "−0.3 to 0 eV": 0.92, "0 to 0.3 eV": 0.75, "0 to 1.5 eV": 1.11}, "shares_at_the_fermi_level_percent": {"La 5d": 71, "La 4f": 8, "Al 3p": 5, "the rest": 16}, "states_at_the_fermi_level_per_eV_per_atom_of_its_element": {"La 5d": 0.98, "La 4f": 0.12, "Zn 3d": 0.013, "Al 3p": 0.4}}, "ground_state": {"method": "r²SCAN", "program": "our DFT code", "energy_above_hull_meV_per_atom": 33, "magnetic_order": "none"}, "notes_on_the_results": {"notes": ["Within 1.5 eV of the Fermi level the density of states, per eV and atom and averaged over about 0.1 eV, is highest (1.68) at the upper end of that range. Within 1.5 eV of the Fermi level it is lowest (0.69) at +0.15 eV."]}, "run_times": {"this_property": ["Our DFT code, r²SCAN single point with density of states (20 atoms, 112 k-points, 546-point k-mesh for the density of states): 1.9 min on 16 vCPUs (AMD EPYC)."]}}